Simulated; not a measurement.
{"step": "CH3CCHC* → CH2CCHC* + H*", "face": "HfSi(210)", "about": "Part of a network of reactions for the thermal atomic layer deposition of HfSi on itself. The slab was cut from the crystal at rev-vdW-DF2's lattice (a = 6.878, b = 3.778, c = 5.234 Å), and is 6.0 Å thick, with its lowest 42% of atoms held and Si outermost. In rev-vdW-DF2 it had the lowest surface energy of 39 endings of 9 low-index faces that aren't polar, each in its smallest cell, at chemical potentials midway between those of the film's equilibria with its two neighbouring solids. In rev-vdW-DF2's tests of this slab with Cl, CO and an adatom, a finer k-mesh than the energies' moved an energy of adsorption by up to 0.004 eV (0.2%), a wider cell (where the site was the same) by 0.009 eV (0.5%), and more held layers by 0.07 eV (4.1%), where the percentages are of those energies' mean size.", "method": "Plane-wave PAW DFT in our DFT code. rev-vdW-DF2 made the structures and vibrations, from starts that learned potentials proposed, and r²SCAN+rVV10, optB88-vdW and RPBE are single points on those structures. optB88-vdW is close kin to rev-vdW-DF2, so their agreement shows little, and RPBE has no dispersion, so it binds large fragments too weakly. A star marks what is adsorbed. Each fragment is alone in its cell on a clean face, where a film that grows is crowded and rough. Energies are electronic, with no zero-point energy unless they say so. The slab is Hf24Si24, with its lowest 20 atoms held, in a cell of 1.07 nm² by 22.5 Å, with a dipole correction. Its k-mesh is 2×2 shifted for structures and 3×3 for energies, which are extrapolated from a Gaussian smearing of 0.2 eV. Each energy had a search for lower electronic states. rev-vdW-DF2's also tested for a magnet, and the other methods have spin only where it found one. Wavenumbers are with the slab held still, so by the reduced mass the stretch of a bond to one of its atoms is too low, by up to about half where that atom is much the lighter. Reactants and products are each at their lowest found, and apart, from runs that aren't among those timed here. Atoms count as bonded within 1.22 times the sum of their covalent radii plus 0.1 Å, and hollows of different stacking aren't told apart.", "search": "The learned potential PET-MAD began 18 scans and 40 guesses with the bonds half made, and refined the lowest, which it also tried at 24 other places. Another learned potential climbed from 32 copies of the lowest tops. DFT tried 2 of the lowest paths, and a lower one may exist. Moves between sites and conformers are taken to be faster than the step. One calculator jumped between all these structures, which is the likely cause of any warning on its trajectory's energy.", "known_errors": ["Against 15 barriers of small molecules on Ru, Rh, Ir and NiAl, derived from measurements (three are those of functionals that match molecular beams, one of them RPBE), the mean absolute error was 0.41 eV (46% of the mean size) in rev-vdW-DF2, 0.50 (55%) in r²SCAN+rVV10, 0.35 (39%) in optB88-vdW and 0.16 (18%) in RPBE. On average rev-vdW-DF2 put the 7 from the gas 0.56 eV (77%) too low, the 5 splittings on the surface 0.29 eV (31%) too low and the 3 recombinations 0.28 eV (22%) too high. In rev-vdW-DF2, 29 differences between them of over 0.2 eV (0.87 on average) were 58% off, and 86% had the right sign. So rev-vdW-DF2 missed our pass mark (0.2 eV and 25%, with differences under 50% off and 85% right in sign). RPBE met it. Trends between faces are barely tested. No measured case had a halogen, a precursor or a large ligand, or was on Mo or a silicide.", "A random 162 steps were searched again on PET-MAD alone, about three times as hard and from another seed. In rev-vdW-DF2 its top was over 0.1 eV lower (about 14% of a typical barrier) in 24, and that much higher in 11. Only 10 of the lower ones were converged saddles that lead to the products, and those were at most 0.5 eV lower.", "As a test of the program alone, VASP made r²SCAN+rVV10 single points on the same structures for 1099 steps of smaller fragments without spin. Its barriers differed from our DFT code's by a mean 0.004 eV (0.6% of their mean size), and by at most 0.03."], "outcome": "The top is a saddle that was converged on DFT's forces, with a negative curvature along its mode. DFT relaxations from its two sides gave the structures before and after it. Those could stop at 0.05 eV/Å, so either may be a shelf and no true minimum.", "top_above_the_reactants_eV": {"rev-vdW-DF2": 0.91, "r²SCAN+rVV10": 0.99, "optB88-vdW": 0.94, "RPBE": 0.98, "range": "0.08 eV, 8% of their mean size (0.08 eV without RPBE)"}, "reaction_energy_eV": {"rev-vdW-DF2": 0.37, "r²SCAN+rVV10": 0.4, "optB88-vdW": 0.35, "RPBE": 0.41, "range": "0.06 eV, 16% of their mean size (0.05 eV without RPBE)", "signs": "agree"}, "rates": {"about": "By transition-state theory, at kT/h over the highest in free energy of the top and the two sides, with no tunnelling, diffusion or count of equivalent paths. Where two fragments meet, a constant is per site, and is to be multiplied by both coverages. The adsorbate's atoms vibrate harmonically on a rigid slab, with imaginary modes and those under 50 cm⁻¹ raised to that, which understates the entropy of what is loosely bound.", "°C": [200, 300, 400], "forward": {"rev-vdW-DF2_zero_point_change_to_the_top_eV": -0.17, "rev-vdW-DF2_prefactor_over_the_top_at_300_°C_per_s": "5.7e+12", "log10_rate_constant_per_s": {"rev-vdW-DF2": [4.9, 6.3, 7.3], "r²SCAN+rVV10": [4.0, 5.6, 6.7], "optB88-vdW": [4.5, 6.0, 7.1], "RPBE": [4.1, 5.7, 6.8], "range": [0.9, 0.7, 0.6], "range_without_RPBE": [0.9, 0.7, 0.6]}}, "backward": {"rev-vdW-DF2_zero_point_change_to_the_top_eV": -0.02, "rev-vdW-DF2_prefactor_over_the_top_at_300_°C_per_s": "7.8e+12", "log10_rate_constant_per_s": {"rev-vdW-DF2": [7.4, 8.4, 9.1], "r²SCAN+rVV10": [6.8, 7.9, 8.7], "optB88-vdW": [6.9, 7.9, 8.7], "RPBE": [7.0, 8.1, 8.8], "range": [0.6, 0.5, 0.4], "range_without_RPBE": [0.6, 0.5, 0.4]}}}, "in_rev-vdW-DF2": {"apart": {"CH3CCHC*": "C to 2 Hf and 1 Si (×2); C to 1 Hf (×2); H to 1 Hf", "CH2CCHC*": "C to 2 Hf and 1 Si (×2); C to 1 Hf (×2)", "H*": "H to 2 Hf"}, "along_the_path": {"before": {"eV_against_the_top_on_the_structures_mesh": -0.91, "parting_C5–H7_Å": 1.13, "bonded": "C to 2 Hf and 1 Si (×2); C to 1 Hf (×2); H to 1 Hf"}, "top": {"eV_against_the_top_on_the_structures_mesh": 0.0, "parting_C5–H7_Å": 1.77, "bonded": "C to 2 Hf and 1 Si (×2); C to 1 Hf (×2); H to 1 Hf"}, "after": {"eV_against_the_top_on_the_structures_mesh": -0.53, "parting_C5–H7_Å": 2.77, "bonded": "C to 2 Hf and 1 Si (×2); C to 1 Hf (×2); H to 2 Hf"}}, "at_the_top": {"bonds_to_the_slab_Å": {"C1–Si(s)": [1.99], "C1–Hf(s)": [2.15, 2.34], "C2–Hf(s)": [2.43], "C4–Si(s)": [1.92], "C4–Hf(s)": [2.54, 2.61], "C5–Hf(s)": [2.37], "H7–Hf(s)": [1.93]}, "own_bonds_Å": {"C1–C2": 1.4, "C2–H3": 1.1, "C2–C4": 1.45, "C4–C5": 1.46, "C5–H6": 1.09, "C5–H8": 1.1}, "bader_charge_e": -2.61, "bader_charges_e": {"C1": -1.22, "C2": -0.13, "H3": 0.04, "C4": -0.89, "C5": -0.22, "H6": 0.04, "H7": -0.25, "H8": 0.03}, "work_function_eV": {"clean": 4.4, "with_it": 4.24}, "d_band_centre_of_the_bonded_atoms_when_clean_eV": 1.4, "largest_move_of_a_slab_atom_Å": 0.27, "wavenumbers_cm-1": "952i 170 259 298 342 365 408 457 474 523 646 679 807 928 951 1099 1191 1208 1324 1381 1508 2944 2970 3047", "structure_Å": "C1 0.00 0.00 0.73; C2 -1.18 -0.19 1.47; H3 -1.17 -0.90 2.32; C4 -2.43 0.47 1.18; C5 -3.69 0.13 1.85; H6 -3.64 -0.70 2.57; H7 -4.82 -0.89 0.95; H8 -4.31 0.96 2.21; Si(s) 0.07 1.39 -0.69; Hf(s) -1.48 -0.90 -0.83; Hf(s) 1.77 -0.65 -0.31; Hf(s) -4.44 0.46 -0.37; Si(s) -2.24 2.04 0.09"}}, "run_times": ["a search for a fragment's poses with the learned potential PET-MAD (56 atoms): 275 s on 16 vCPUs (AMD EPYC).", "a search for a step's saddles with the learned potential PET-MAD (56 atoms): 655 s on 16 vCPUs (AMD EPYC).", "rev-vdW-DF2 search for a saddle and its ends in our DFT code, with the learned potential PET-MAD choosing the steps (56 atoms): 1,109 s on 16 vCPUs (Intel Xeon).", "rev-vdW-DF2 relaxation of a slab in our DFT code (48 atoms): 69 s on 16 vCPUs (Intel Xeon).", "rev-vdW-DF2 single point on a slab in our DFT code, with a search for lower electronic states, 3 runs (48 to 56 atoms): 25 to 248 s each on 16 vCPUs (AMD EPYC, Intel Xeon).", "r²SCAN+rVV10 single point on a slab in our DFT code, with a search for lower electronic states, 2 runs (48 to 56 atoms): 90 to 120 s each on 16 vCPUs (AMD EPYC, Intel Xeon).", "optB88-vdW single point on a slab in our DFT code, with a search for lower electronic states, 2 runs (48 to 56 atoms): 50 to 56 s each on 16 vCPUs (AMD EPYC).", "RPBE single point on a slab in our DFT code, with a search for lower electronic states, 2 runs (48 to 56 atoms): 24 to 26 s each on 16 vCPUs (AMD EPYC).", "searches for saddles and their ends with a learned potential, and not DFT (56 atoms): 22 s on one shared H100.", "rev-vdW-DF2 force constants of an adsorbate by finite differences in our DFT code, 2 runs (56 atoms): 225 to 360 s each on 16 vCPUs (AMD EPYC, Intel Xeon)."]}